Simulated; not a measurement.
{"formula": "Sc5In4", "space_group": "P6_3/mcm", "property": "orbital make-up of the electronic states", "method": {"name": "r²SCAN, with Löwdin's projections of the states", "program": "our DFT code", "known_error": "In our tests on 61 crystals, our DFT code and VASP agreed within 0.05 eV on a centre and 1 point on a share nine times in ten, but another choice of orbitals often changes a share by 10 to 60% of itself, and typically moves a centre by 0.1 eV, or by 0.3 for an early metal's d and 0.7 for a metal's p."}, "notes": ["Our DFT code projects the states on free atoms' orbitals, made orthogonal by Löwdin's method, and our own script averages over energy, so counts and shares are approximate.", "A shell's centre is the mean energy of the middle 80% of its filled states, over all its element's atoms, and its marks are the means around their 10% and 90% points. Its count includes its share of the bonds, so a formally empty shell has one too.", "Energies are from the Fermi level, and states are counted down to −17 eV. A shell may have gaps between its marks, so its centre is a mean and needn't be a level. Weight in a distant band can pull a mark far out, and the centre too.", "Densities of states are of both spins, and are converged to about 5%, except beside narrow peaks and in dips. Those at the Fermi level are averaged over about 0.1 eV, so beside a steep edge they take in its tail.", "The rest of the states lies in shells that aren't named, such as most elements' outer s, or in no orbital, as between the atoms. Most metals' empty p shells aren't projected on, so their neighbours' counts and shares take in part of that weight.", "The d shell of Sc is wide enough to take in part of the neighbours' states, so its weight in the filled states and at the Fermi level can be too high.", "These states are calculated without spin–orbit coupling, which would split In 5p."], "caution": "The crystal's structure or ground state is in some doubt; see the notes after the results.", "structure": {"cell": {"a": 8.749, "c": 6.251}, "sites": [["Sc", "4d", "1/3", "2/3", 0], ["Sc", "6g", 0.2919, 0, 0.25], ["In", "2b", 0, 0, 0], ["In", "6g", 0.6274, 0, 0.25]], "relaxed_in": "r²SCAN", "starting_structure": "a calculated one from the Alexandria database"}, "values": {"filled_shells": {"Sc 3d": {"electrons_per_atom": 1.8, "centre_eV": -1.37, "lower_mark_eV": -4.5, "upper_mark_eV": -0.2}, "In 5s": {"electrons_per_atom": 1.2, "centre_eV": -5.72, "lower_mark_eV": -7.6, "upper_mark_eV": -2.9}, "In 5p": {"electrons_per_atom": 2.5, "centre_eV": -2.14, "lower_mark_eV": -5.4, "upper_mark_eV": -0.7}}, "states_at_the_fermi_level_per_eV_per_atom": 0.68, "mean_states_per_eV_per_atom_in_ranges_from_the_fermi_level": {"−1.5 to 0 eV": 0.77, "−0.3 to 0 eV": 0.69, "0 to 0.3 eV": 0.9, "0 to 1.5 eV": 0.88}, "shares_at_the_fermi_level_percent": {"Sc 3d": 77, "In 5p": 16, "In 5s": 1, "the rest": 6}, "states_at_the_fermi_level_per_eV_per_atom_of_its_element": {"Sc 3d": 0.94, "In 5s": 0.019, "In 5p": 0.24}}, "ground_state": {"method": "r²SCAN", "program": "our DFT code", "energy_above_hull_meV_per_atom": 31, "magnetic_order": "ferromagnetic", "kind_of_order_is_decided_in_this_method": false}, "notes_on_the_results": {"notes": ["Within 1.5 eV of the Fermi level the density of states, per eV and atom and averaged over about 0.1 eV, is highest (1.28) at +0.50 eV. It stays above half of that from −0.28 to +0.97 eV. Within 1.5 eV of the Fermi level it is lowest (0.43) at +1.20 eV.", "The remaining notes are on the crystal's structure and ground state.", "The magnetic order is undecided, since the lowest states are too close to rank with confidence. DFT often gives a metal weak moments that the real one lacks, so this one's may not be real."]}, "run_times": {"this_property": ["Our DFT code, r²SCAN single point with density of states (18 atoms, 150 k-points, 891-point k-mesh for the density of states, spin-polarised): 74 s on 16 vCPUs (AMD EPYC)."]}}